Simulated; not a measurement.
{"formula": "C10H10F4N3NbO", "space_group": "Cc", "property": "refractive index and optical absorption", "method": {"name": "r²SCAN+rVV10 by independent particles, moved to HSE06's gap, without excitons, local fields, phonons or spin–orbit coupling", "program": "dft", "known_error": "In our tests on 54 crystals with direct gaps over 1.2 eV, it missed the refractive index measured below the gap by 3% on average, while Abbe numbers were about a quarter too high, and absorption near the edge was often only half the measured."}, "notes": ["Local fields would lower the index and the absorption most for light polarised perpendicular to its chains.", "The onsets share the error of HSE06's gap. In our tests on 25 oxides of early transition metals to which it gave 2 to 4 eV, HSE06 missed the measured gap, mostly an edge of absorption, by 0.4 eV on average, and was usually too wide.", "Coordinates of k are in the reciprocal axes of the conventional cell.", "The remaining notes are on the crystal's structure and ground state.", "The gap in r²SCAN+rVV10 is typically 20 to 30% too narrow, by our tests."], "structure": {"cell": {"a": 20.163, "b": 3.96, "c": 14.921, "beta": 108.6}, "sites": [["Nb", "4a", -0.0051, 0.1865, -0.0076], ["C", "4a", 0.101, 0.3873, 0.3101], ["C", "4a", 0.1161, 0.4246, 0.7413], ["C", "4a", 0.1554, 0.2746, 0.3884], ["C", "4a", 0.1864, 0.3555, 0.7535], ["C", "4a", 0.2233, 0.3501, 0.3929], ["C", "4a", 0.2664, 0.0663, 0.6836], ["C", "4a", 0.2746, 0.1288, 0.1093], ["C", "4a", 0.3412, 0.2119, 0.1099], ["C", "4a", 0.3895, 0.0806, 0.7556], ["C", "4a", 0.3998, 0.1081, 0.1843], ["O", "4a", 0.4955, 0.137, -0.0073], ["N", "4a", 0.2024, 0.1621, 0.6855], ["N", "4a", 0.2391, 0.4676, 0.8267], ["N", "4a", 0.3243, 0.1627, 0.754], ["H", "4a", 0.0475, 0.323, 0.3032], ["H", "4a", 0.0754, 0.33, 0.6799], ["H", "4a", 0.1442, 0.1249, 0.4425], ["H", "4a", 0.1608, 0.0689, 0.6321], ["H", "4a", 0.2283, 0.2092, 0.0532], ["H", "4a", 0.268, 0.2602, 0.4501], ["H", "4a", 0.3141, 0.308, 0.8067], ["H", "4a", 0.3486, 0.3592, 0.0524], ["H", "4a", 0.4312, 0.1765, 0.8153], ["H", "4a", 0.4519, 0.1768, 0.186], ["F", "4a", 0.0053, 0.1213, 0.8701], ["F", "4a", 0.0969, 0.1355, 0.046], ["F", "4a", 0.3954, 0.374, 0.4367], ["F", "4a", 0.4893, 0.38, 0.6171]], "relaxed_in": "r²SCAN+rVV10", "starting_structure": "a measured one from the Crystallography Open Database"}, "values": {"refractive_index_at_long_wavelengths": 1.82, "electronic_permittivity": 3.3, "refractive_index_at_589_nm": 1.88, "refractive_index_at_589_nm_by_polarisation": {"along b": 1.79, "nearly perpendicular to the ab plane": 1.83, "at 8° from a": 2.02}, "birefringence_at_long_wavelengths": 0.188, "birefringence_at_589_nm": 0.237, "abbe_number": 15, "onset_of_direct_absorption_at_1_per_μm_eV": 3.82, "onset_above_band_gap_eV": 0.24, "onset_of_direct_absorption_at_10_per_μm_eV": 3.82, "direct_absorption_at_589_nm_per_μm": 0, "efficiency_of_an_ideal_solar_cell_0.5_μm_thick_by_direct_absorption_percent": 0.2}, "ground_state": {"method": "r²SCAN+rVV10", "program": "dft", "energy_above_hull_meV_per_atom": 167, "magnetic_order": "none"}, "notes_on_the_results": {"notes": ["Every transition is moved up by 0.68 eV, which makes the least direct gap 3.82 eV, as in HSE06. The band gap in HSE06 is 3.57 eV, and without phonons nothing is absorbed between the two.", "The transition across r²SCAN+rVV10's least direct gap, at the zone-boundary point k = (1, 0, 0), is forbidden or nearly so: its Kane energy 2|p|²/m is under 0.01 eV. The first transition at that point whose mean Kane energy is 1 eV or more lies 0.04 eV higher. But absorption is strong just above that gap, so the transition across the least direct gap doesn't describe the edge.", "Up to 11 eV, the mean ε₂, smoothed by 0.1 eV, has 8 peaks, of which the lowest in energy and the most prominent are 3.9 at 3.9 eV, 4.7 at 4.5 eV, 4.9 at 6.4 eV and 2.4 at 7.5 eV.", "The remaining notes are on the crystal's structure and ground state.", "Its volume ends 6% smaller than in the measured structure from which it began. The calculation leaves out thermal and zero-point expansion."]}, "run_times": {"this_property": ["HSE06 single point with band energies (58 atoms, 24 k-points, bands at 4 k-points): 83 s on 32 vCPUs (AMD EPYC).", "r²SCAN+rVV10 single point with independent-particle optics, 2 runs (58 atoms, 40 k-points): 55 s (1 k-point for the optics, 91 empty bands) and 16 min (148 empty bands, k·p interpolation between the k-points) on 16 vCPUs (AMD EPYC).", "Together these used 5.2 vCPU-hours."]}}